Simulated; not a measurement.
{"formula": "Ag6IrF12", "space_group": "R-3", "property": "magnetic ground state among collinear orders", "method": {"name": "r²SCAN", "program": "The DFT code, and the DFT code for spin–orbit coupling, in r²SCAN's locally collinear form", "known_error": "On oxides and halides that come out as metals without a U in our tests, it told rightly whether a magnet has a net moment or is an antiferromagnet in 25 of 44, and gave moments to 32 of 38 that have no magnetic order. Its competing phases and elements may have used one too. Put on one zero, their energies agreed within 0.13 meV per atom in nine of ten, but about one magnetic run in fifty ended in another state."}, "notes": ["The moments are spins alone, and a site's is that within a sphere whose radius is about 0.4 of its atom's shortest bond. That holds only a third to three quarters of a 4d or 5d ion's spin.", "A label such as F1 counts that element's sites, in the structure's order.", "The values with spin–orbit coupling rest on a further run, with no atom moved and the spins started along c. All the others leave it out.", "Without a U, r²SCAN can turn an insulating oxide or halide with moments into a metal.", "The magnetic orders were compared without spin–orbit coupling, which is strong on Ir, and can change which is lowest.", "r²SCAN can give a metal moments that are too large, or that the real one lacks, and can choose the wrong order."], "caution": "Some of these results are doubtful; see the notes after them.", "values": {"magnetic_order": "ferromagnetic", "kind_of_order_is_decided_in_this_method": false, "net_moment_μB_per_formula_unit": 3.0, "magnetisation_T": 0.12, "site_moments_μB": {"Ag": 0.22, "Ir": 0.5, "F1": 0.09, "F2": 0.07}, "spin_polarisation_at_fermi_level_percent": -100, "whole_band_gap_of_the_insulating_spin_eV": 2.21, "with_spin_orbit": {"sizes_of_spin_moments_μB": {"Ag": 0.2, "Ir": 0.1}, "net_spin_moment_μB_per_formula_unit": 2.02}, "without_it_on_the_same_k_points": {"sizes_of_spin_moments_μB": {"Ag": 0.22, "Ir": 0.5}, "net_spin_moment_μB_per_formula_unit": 3.0}, "list_of_orders": [{"order": "parallel spins", "energy_meV_per_magnetic_atom": 0}, {"order": "spins opposed in none of the Ag–Ag pairs at 3.61 Å, all at 3.72 Å, none of the Ag–Ir pairs at 3.73 Å and all at 4.14 Å", "energy_meV_per_magnetic_atom": 10.3}, {"order": "spins opposed in 2/3 of the Ag–Ag pairs at 3.61 Å, 2/3 at 3.72 Å, none of the Ag–Ir pairs at 3.73 Å and 2/3 at 4.14 Å", "energy_meV_per_magnetic_atom": 19.4}]}, "structure": {"cell": {"a": 10.037, "c": 9.741}, "sites": [["Ag", "18f", 0.0386, 0.2497, 0.6487], ["Ir", "3a", 0, 0, 0], ["F", "18f", 0.0197, 0.2273, 0.395], ["F", "18f", 0.0559, 0.1841, 0.8932]], "relaxed_in": "r²SCAN", "starting_structure": "a calculated one from the Open Quantum Materials Database"}, "ground_state": {"method": "r²SCAN", "program": "The DFT code, and the DFT code for spin–orbit coupling, in r²SCAN's locally collinear form", "energy_above_hull_meV_per_atom": 0}, "notes_on_the_results": {"notes": ["By their coarse meshes of k-points, the list's energies can be several meV off.", "The polarisation is averaged over about 0.1 eV, and is negative since it favours the minority spin.", "The magnetic order is undecided, since the lowest states are too close to rank with confidence. One of them has opposed spins and no net moment, and the values are for another.", "No state is clearly lower than this one, of those found from 18 collinear starts. The list's distances and energies, per Ir, are from rougher runs with fewer k-points, on the structure relaxed from parallel spins. With the two compared states relaxed and with the full k-points, the best other state lies 0.2 meV per Ir lower. That is so slight that parallel spins are shown by convention. Most of the moment lies outside the spheres of the atoms that count as magnetic, so these energies aren't couplings between those atoms' spins. The list leaves out further states, from +113 up.", "The Ir ions lie on a symmetry axis and, by a rough count from the net moment, may have their d level partly filled, and no run started from a Jahn–Teller distortion that alternates from ion to ion. So r²SCAN could have missed a gap that needs such a distortion, or an order of the orbitals or charges.", "It is a half-metal, with its gap in the majority spin.", "With spin–orbit coupling, Ir's spin density can point many ways within each atom, and r²SCAN has no unique form for that. The run with it takes the locally collinear form, which follows the spin's direction at each point. The gap and Ir's spin can depend strongly on that choice, and on the code. The projected form, which is the DFT code's default and takes only the spin along one axis, tends to give narrower gaps, and the multicollinear form wider ones. None is known to be the most accurate.", "The integral of the spin density's size, whatever its direction, is 2.79 μB per formula unit with the coupling and 3.18 without it."]}}